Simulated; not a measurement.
{"formula": "C6H10N4", "space_group": "P2_1/c", "property": "band gap", "method": {"name": "HSE06, without phonons or spin–orbit coupling, but for the values that name the coupling", "program": "dft", "known_error": ""}, "notes": ["HSE06's band edges were sought on its k-mesh, at points where the ground state's bands lie at or near their edges, and where its own levels pointed to a narrower gap. So a place that symmetry doesn't fix is usually taken from those bands, and is only rough.", "Coordinates of k are in the reciprocal axes of the conventional cell."], "values": {"band_gap_eV": 3.83, "gap_type": "indirect", "valence_top_at": "zone-boundary point k = (0.5, 0, 0)", "conduction_bottom_at": "near k = (0.5, 0.42, 0)", "least_direct_gap_eV": 4.05, "least_direct_gap_at": "near k = (0.5, 0.35, 0)", "band_gap_with_spin_orbit_eV": 3.83}, "structure": {"cell": {"a": 7.693, "b": 5.4, "c": 7.355, "beta": 101.14}, "sites": [["C", "4e", 0.0021, 0.2166, 0.0988], ["C", "4e", 0.1599, 0.6192, 0.4891], ["C", "4e", 0.1621, 0.1013, 0.0901], ["H", "4e", 0.0039, 0.1126, 0.6767], ["H", "4e", 0.3046, 0.5998, 0.908], ["H", "4e", 0.3123, 0.1299, 0.7349], ["H", "4e", 0.408, 0.7479, 0.5926], ["H", "4e", 0.4259, 0.1809, 0.1218], ["N", "4e", 0.3218, 0.7307, 0.4697], ["N", "4e", 0.3239, 0.1934, 0.1915]], "relaxed_in": "r²SCAN+rVV10", "starting_structure": "a measured one from the Crystallography Open Database"}, "ground_state": {"method": "r²SCAN+rVV10", "program": "dft", "energy_above_hull_meV_per_atom": 104, "band_gap_eV": 3.06, "magnetic_order": "none"}, "notes_on_the_results": {"notes": ["Spin–orbit coupling doesn't change the gap in r²SCAN on this structure, and so is taken not to change HSE06's."]}, "run_times": {"this_property": ["HSE06 single point with band energies (40 atoms, 18 k-points, bands at 9 k-points): 25 s on 16 vCPUs (Intel Xeon).", "r²SCAN single point (40 atoms, 36 k-points): 11 s on 4 vCPUs (Intel Xeon).", "r²SCAN single point (40 atoms, 128 k-points): 11 s on 16 vCPUs (Intel Xeon).", "r²SCAN single point with band energies, 3 runs (40 atoms, 36 k-points): from 14 s (bands at 92 k-points) to 17 s (bands at 41 k-points) on 16 vCPUs (Intel Xeon), summing to 47 s.", "r²SCAN+SOC single point with band energies (40 atoms, 36 k-points, with a search for the band edges over many further k-points): 18 s on 16 vCPUs (Intel Xeon).", "Together these used 28 vCPU-minutes.", "Of these, the runs added for a study of the band edges with spin–orbit coupling (methods run: r²SCAN, r²SCAN+SOC) used 21 vCPU-minutes.", "A calculation may also rest on runs that weren't added for it."]}}